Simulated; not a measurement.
{"formula": "Li3Bi2NpSe6", "space_group": "C2/m", "property": "Mössbauer parameters", "of": {"nucleus": "237Np"}, "method": {"name": "r²SCAN", "program": "dft", "known_error": "In our tests its isomer shifts missed 6 measured ones by 6 mm/s on average, of a range of 92."}, "notes": ["The parameters are for atoms at rest. They are calculated with harder PAW data than usual. Velocities are for the γ ray of 59.54 keV. The coupling is eQVzz, for the ground level's tabulated quadrupole moment Q of +3886 mb (Stone, IAEA, INDC(NDS)-0833, 2021).", "The isomer shift is against NpAl₂, from the density at the nucleus by a straight line that is fitted to the measured shifts of 6 sites. So few sites, of which only one is in a metal, make the known error itself unsure. The one of Np(VI) was missed by 16 mm/s when it was left out of the fit. We haven't compared this nucleus's calculated couplings with measured ones.", "Spin–orbit coupling is left out, which can move the gradients at and beside Bi and Np. In our tests it moved some heavy elements' by next to nothing, and Bi's in Bi₂Se₃ by over half.", "The gradients are those of the magnetic state, whose order, uneven filling of the orbitals or slight distortion can give a site a gradient or an asymmetry that the structure's symmetry forbids.", "The remaining notes are on the crystal's structure and ground state.", "A partly filled 5f shell has several states in r²SCAN, and a calculation can end in one that is up to 0.1 eV per atom above the lowest, with another gap and another ranking of the magnetic orders.", "The ground state's moments on neptunium are the spins alone, without the orbital moments that spin–orbit coupling brings. The real moments on neptunium, and their order, may be quite different, or they may vanish.", "r²SCAN puts the filled 5f levels of neptunium too high and the empty ones too low, so the real gap may be much wider than r²SCAN's.", "The ground state's band edges weren't searched for again with spin–orbit coupling, so its gap with that may be too wide. The ground state's two gaps alone don't show whether spin–orbit coupling has inverted the bands.", "With spin–orbit coupling a gap in r²SCAN is usually too narrow, unless the bands are inverted, so it needn't be nearer the real one than the gap without.", "r²SCAN can choose the wrong magnetic order, or give one to a crystal that really has none."], "caution": "The crystal's structure or ground state is in some doubt; see the notes after the results.", "values": {"sites": {"Np": {"isomer_shift_mm_per_s": 23, "quadrupole_coupling_mm_per_s": null}}}, "structure": {"cell": {"a": 7.16, "b": 12.438, "c": 7.01, "beta": 109.56}, "sites": [["Li", "2a", 0, 0, 0], ["Li", "4g", 0, 0.3192, 0], ["Bi", "4h", 0, 0.1652, 0.5], ["Np", "2d", 0, 0.5, 0.5], ["Se", "4i", 0.2513, 0, 0.762], ["Se", "8j", 0.2477, 0.1666, 0.2391]], "relaxed_in": "r²SCAN", "starting_structure": "a calculated one from the Alexandria database"}, "ground_state": {"method": "r²SCAN", "program": "dft", "energy_above_hull_meV_per_atom": 4, "magnetic_order": "antiferromagnetic", "kind_of_order_is_decided_in_this_method": false}, "notes_on_the_results": {"notes": ["At Np the calculation gives a quadrupole coupling eQVzz of −8.71 mm/s, from Vzz = −4.45 at 53° to its shortest bond (to Se) and η = 0.18, with Vzz in 10²¹ V/m².", "No quadrupole coupling is given as a value, since the f shell may be partly filled, and this calculation can't be relied on for which of its orbitals are filled.", "No hyperfine field is given, since at Np it usually comes mostly from the 5f electrons' orbital moment, which needs spin–orbit coupling.", "The remaining notes are on the crystal's structure and ground state.", "Its orders lie further apart than couplings of spins could put them, mostly by their fillings of the 5f orbitals, so the order is in doubt."]}, "run_times": {"this_property": ["r²SCAN single point with electric field gradients (24 atoms, 80 k-points, spin-polarised, 800 eV cutoff): 17 min on 32 vCPUs (Intel Xeon)."]}}